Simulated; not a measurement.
{"formula": "Ca3BCNCl2", "space_group": "Pnma", "property": "infrared spectrum", "method": {"name": "r²SCAN, from the harmonic vibrations at Γ and the Born charges", "program": "dft", "known_error": "In our tests of r²SCAN on 200 measured infrared and Raman lines of 41 crystals, half of the frequencies were within 1.6% and nine in ten within 7%, soft ones worst, but no intensity was compared with a measurement."}, "notes": ["By symmetry, the optical modes are 16Ag + 8B1g + 16B2g + 8B3g, seen in Raman spectra alone; 15B1u + 7B2u + 15B3u, seen in infrared spectra alone; and 8Au, seen in neither.", "The lines are at their harmonic, transverse frequencies. Stability away from Γ wasn't calculated. Only some are described one by one, mostly the strongest. Intensities are areas, averaged over directions and for a mole of the formula as it's written. A relative one has the largest as 100, and is null where symmetry forbids the line. Brackets give the direction of the field that is absorbed. Only the main shares of the kinetic energy are given. A line with no motion named may still stretch bonds.", "The remaining notes are on the crystal's structure and ground state.", "The gap in r²SCAN is typically 20 to 30% too narrow, by our tests."], "values": {"infrared_active_lines": 37, "strongest_line_cm-1": 1555, "its_intensity_km_per_mol": 2508, "total_intensity_km_per_mol": 5949, "highest_polar_longitudinal_frequency_cm-1": 1626, "lines": [{"frequency_cm-1": 49, "symmetry": "B1g", "relative_intensity": null, "raman_active": true, "kinetic_energy": "Ca 64%, Cl 20%"}, {"frequency_cm-1": 191, "symmetry": "B3u (∥ a)", "relative_intensity": 12, "raman_active": false, "kinetic_energy": "Cl 64%, Ca 35%"}, {"frequency_cm-1": 215, "symmetry": "B1u (∥ c)", "relative_intensity": 4, "raman_active": false, "kinetic_energy": "Ca 87%"}, {"frequency_cm-1": 277, "symmetry": "B1u (∥ c)", "relative_intensity": 24, "raman_active": false, "kinetic_energy": "Ca 44%, N 22%, C 19%", "motion": "shifts BCN groups"}, {"frequency_cm-1": 304, "symmetry": "B1u (∥ c)", "relative_intensity": 6, "raman_active": false, "kinetic_energy": "N 35%, Ca 31%, B 18%", "motion": "shifts BCN groups"}, {"frequency_cm-1": 320, "symmetry": "B2u (∥ b)", "relative_intensity": 38, "raman_active": false, "kinetic_energy": "C 26%, Ca 26%, N 25%", "motion": "shifts BCN groups"}, {"frequency_cm-1": 328, "symmetry": "B3u (∥ a)", "relative_intensity": 5, "raman_active": false, "kinetic_energy": "N 39%, Ca 23%, B 18%", "motion": "shifts BCN groups"}, {"frequency_cm-1": 373, "symmetry": "B3u (∥ a)", "relative_intensity": 12, "raman_active": false, "kinetic_energy": "C 65%, B 23%"}, {"frequency_cm-1": 1555, "symmetry": "B1u (∥ c)", "relative_intensity": 100, "raman_active": false, "kinetic_energy": "B 71%, N 19%", "motion": "stretches B–N"}, {"frequency_cm-1": 1620, "symmetry": "B3u (∥ a)", "relative_intensity": 8, "raman_active": false, "kinetic_energy": "B 68%, N 21%", "motion": "stretches B–N"}], "all_absorbing_lines_cm-1": [68, 91, 116, 118, 131, 135, 137, 149, 153, 159, 167, 169, 177, 191, 192, 195, 215, 222, 227, 242, 273, 277, 304, 314, 320, 320, 328, 333, 373, 418, 597, 601, 609, 1015, 1016, 1555, 1620], "their_relative_intensities": [0, 0, 1, 0, 0, 0, 2, 1, 1, 0, 1, 1, 1, 12, 1, 0, 4, 1, 4, 0, 1, 24, 6, 1, 2, 38, 5, 2, 12, 1, 1, 2, 3, 0, 0, 100, 8]}, "structure": {"cell": {"a": 13.956, "b": 3.83, "c": 11.129}, "sites": [["Ca", "4c", 0.0978, 0.25, 0.1421], ["Ca", "4c", 0.3087, 0.25, 0.2968], ["Ca", "4c", 0.3647, 0.25, 0.9303], ["B", "4c", 0.2577, 0.25, 0.5971], ["C", "4c", 0.2981, 0.25, 0.7166], ["N", "4c", 0.2258, 0.25, 0.4824], ["Cl", "4c", 0.0593, 0.25, 0.8951], ["Cl", "4c", 0.4864, 0.25, 0.1403]], "relaxed_in": "r²SCAN", "starting_structure": "a calculated one from the Materials Project"}, "ground_state": {"method": "r²SCAN", "program": "dft", "energy_above_hull_meV_per_atom": 0, "magnetic_order": "none"}, "notes_on_the_results": {"notes": ["The Born charges, as means over directions and each element's atoms, are 2.32 for Ca, 0.72 for B, −2.55 for C, −2.51 for N and −1.31 for Cl."]}, "run_times": {"this_property": ["r²SCAN DFPT Γ-point phonons, permittivity and Born charges with their ground state (32 atoms, 24 k-points, 160-point k-mesh for the field's response in a reduced basis): 45 min on 16 vCPUs (Intel Xeon)."]}}